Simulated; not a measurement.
{"formula": "Mg2Ru2Ge", "space_group": "P4/mbm", "property": "relaxed structure and formation energy", "method": {"name": "r²SCAN", "program": "dft", "known_error": "On alloys and other crystals with few anions or none in our tests, it missed measured formation enthalpies by 0.05 eV per atom and volumes by 1.5% on average. Its competing phases and elements may have used any of our builds. Put on one zero, their energies agreed within 0.13 meV per atom in nine of ten, but about one magnetic run in fifty ended in another state."}, "notes": ["A learned potential took the relaxation's first steps, and DFT finished it. No distortion of lower symmetry was looked for, except any that an order of spins or orbitals brings, so the crystal may be unstable against one.", "The hull is built from a list of measured and predicted phases of these elements, in the same method. Most of those were relaxed by a learned potential and then loosely by DFT, which in a few left the potential's cell as it was.", "In our tests the cohesive energies of 22 transition metals missed by 0.4 eV per atom on average, and a compound carries its elements' errors in proportion.", "The states at the Fermi level are averaged over about 0.1 eV.", "The formation energy is relative to hcp Mg, hcp Ru and diamond Ge.", "Our list of phases has no other structure of this formula, so none was compared."], "caution": "Some of these results are doubtful; see the notes after them.", "values": {"formation_energy_eV_per_atom": -0.242, "energy_above_hull_meV_per_atom": 27, "cohesive_energy_eV_per_atom": 4.22, "band_gap_eV": 0.0, "states_at_fermi_level_per_eV_per_atom": 0.46, "unenhanced_sommerfeld_coefficient_mJ_per_K2_per_mol_of_atoms": 1.09, "density_g_per_cm3": 6.46, "volume_Å3_per_atom": 16.63, "magnetic_order": "ferromagnetic", "kind_of_order_is_decided_in_this_method": false, "net_moment_μB_per_formula_unit": 0.6, "dimensions_of_bonding": 3, "is_polar": false, "nearest_neighbours_Å": {"Ru–Ge": 2.41, "Mg–Ru": 2.74}, "neighbours": {"Mg": "6 Ru (2 at 2.74 and 4 at 2.87 Å), 5 Mg (1 at 2.92 and 4 at 3.29 Å) and 4 Ge at 3.16 Å", "Ru": "2 Ge at 2.41 Å, 1 Ru at 2.48 Å and 6 Mg (2 at 2.74 and 4 at 2.87 Å)", "Ge": "4 Ru at 2.41 Å and 8 Mg at 3.16 Å [distorted cuboctahedron]"}, "lowest_mixture_of_other_formulas": [{"formula": "MgRuGe", "space_group": "P4/nmm", "share_of_atoms": 0.6, "formation_energy_eV_per_atom": -0.371, "structure_is_from": "OQMD"}, {"formula": "Mg3Ru2", "space_group": "P4_132", "share_of_atoms": 0.333, "formation_energy_eV_per_atom": -0.138, "structure_is_from": "the Materials Project"}, {"formula": "Ru", "share_of_atoms": 0.067}], "energy_above_that_mixture_meV_per_atom": 27}, "structure": {"cell": {"a": 6.235, "c": 4.278}, "sites": [["Mg", "4g", 0.1654, 0.6654, 0], ["Ru", "4h", 0.3595, 0.8595, 0.5], ["Ge", "2b", 0, 0, 0.5]], "relaxed_in": "r²SCAN", "before_relaxation": {"source": "a calculated one from the Open Quantum Materials Database", "space_group": "P4/mbm", "cell": {"a": 6.299, "c": 4.262}, "sites": [["Mg", "4g", 0.1641, 0.6641, 0], ["Ru", "4h", 0.3583, 0.8583, 0.5], ["Ge", "2b", 0, 0, 0.5]]}}, "notes_on_the_results": {"notes": ["Another state ties with parallel spins, which are shown by convention.", "The relaxed crystal is itself among the listed phases, one from OQMD.", "The magnetic order is undecided, since the lowest states are too close to rank with confidence. DFT often gives a metal weak moments that the real one lacks, so this one's may not be real."]}, "run_times": {"relaxation_and_ground_state": ["The learned potential PET-MAD, first guess at the structure, which DFT may not use (10 atoms): 12 s on 4 vCPUs (AMD EPYC).", "r²SCAN single point, 10 runs: from 9 s (10 atoms, 180 k-points, light settings) to 43 s (10 atoms, 180 k-points, spin-polarised, light settings) on 4 vCPUs (AMD EPYC), summing to 3.5 min.", "r²SCAN single point, 6 runs (20 atoms, spin-polarised): from 8 s (90 k-points, light settings) to 20 s (256 k-points) on 16 vCPUs (AMD EPYC), summing to 73 s.", "r²SCAN relaxation (10 atoms, 216 k-points, spin-polarised, 6 steps): 13 s on 16 vCPUs (AMD EPYC).", "r²SCAN single point (10 atoms, 180 k-points, spin-polarised, light settings): 2.1 min on 4 vCPUs (AMD EPYC).", "r²SCAN single point with band energies (10 atoms, 512 k-points, bands at 153 k-points, spin-polarised): 18 s on 16 vCPUs (AMD EPYC).", "Together these used 51 vCPU-minutes."]}}